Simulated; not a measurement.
{"formula": "CeAl2", "space_group": "Fd-3m", "property": "the elastic constants, and the bulk, shear and Young's moduli, in a hybrid", "method": {"name": "small strains in a hybrid, starting from the crystal as relaxed in B3LYP", "program": "dft", "run_in": "B3LYP", "as_run": ["There are no reliable elastic constants in B3LYP. The change in r²SCAN's energies between the two k-meshes doesn't fit a stress that is linear in the strain, so it can't correct for the coarse k-mesh."], "in_general": "The crystal is strained slightly along each independent direction, in the hybrid that relaxed it and its own magnetic order. Each cell's atoms are relaxed on a coarse k-mesh, and r²SCAN's change of stress on a fine one corrects for that, except in a magnetic or correlated insulator, or where a strain nearly closes r²SCAN's gap. The moduli are Hill's means at 0 K. The DFT code relaxes the crystal and each strained cell's atoms, and gives the stresses. Our own scripts combine them and fit the constants."}, "caution": "Some of these results are doubtful; see the notes after them.", "values": {"bulk_modulus_in_GPa": null, "shear_modulus_in_GPa": null, "Young's_modulus_in_GPa": null}, "structure": {"origin_choice": 2, "cell": {"a": 8.169}, "sites": [["Ce", "8a", 0.125, 0.125, 0.125], ["Al", "16d", 0.5, 0.5, 0.5]], "relaxed_in": "B3LYP", "starting_structure": "a measured one from the Crystallography Open Database"}, "notes_on_the_results": {"notes": ["There are no reliable elastic constants in B3LYP. The change in r²SCAN's energies between the two k-meshes doesn't fit a stress that is linear in the strain, so it can't correct for the coarse k-mesh.", "A linear fit to the stresses all the same gives, in GPa, C₁₁ = 139, C₁₂ = 50.4, C₄₄ = 40.6 (atoms relaxed under strains of about 2%, averaged over magnetic domains). Hill's mean of those gives a bulk modulus of 79.8 GPa and a shear modulus of 42.0 GPa. These numbers may be far off, and don't count as results."]}, "run_times": {"this_calculation": ["r²SCAN relaxation in a fixed cell for the elastic constants, 7 runs (24 atoms, 350 k-points, spin-polarised, 3 steps): 6.3 to 11 min each on 16 vCPUs, summing to 59 min.", "r²SCAN relaxation in a fixed cell for the elastic constants, with its SCF unconverged, 2 runs (24 atoms, 350 k-points, spin-polarised): 11 to 40 min each on 16 vCPUs.", "B3LYP relaxation in a fixed cell for the elastic constants, 7 runs (24 atoms, 8 k-points, spin-polarised): from 8.3 min (4 steps) to 25 min (5 steps) on 16 vCPUs (Intel Xeon), summing to 1.8 h.", "r²SCAN single point for the elastic constants, 13 runs (24 atoms, spin-polarised): from 81 s to 4.1 min (both of those: 8 k-points) on 4 vCPUs, summing to 35 min.", "r²SCAN single point for the elastic constants, 7 runs (24 atoms, 350 k-points, spin-polarised): 2.5 to 7.7 min each on 16 vCPUs, summing to 33 min.", "B3LYP single point for the elastic constants, 2 runs (24 atoms, 18 k-points, spin-polarised): 6.1 to 6.7 min each on 32 vCPUs.", "B3LYP single point for the elastic constants, 4 runs (24 atoms, 18 k-points, spin-polarised): 8.8 to 20 min each on 16 vCPUs, summing to 57 min.", "Together these used 92 vCPU-hours."]}}